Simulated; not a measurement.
{"formula": "C12H17ClN3O6", "space_group": "Fdd2", "property": "Bader charges", "method": {"name": "r²SCAN+rVV10, with Bader's analysis of the density", "program": "our DFT code", "known_error": "In our tests on over 100 crystals, our DFT code's and VASP's mean charges of an element differed by 0.01 e in the median, and by about 0.3 e at most, in perchlorates, where our DFT code's match a calculation with all the electrons."}, "notes": ["Sites are numbered by element in the order of the structure's list, and are given only where an element's atoms differ by 0.05 e or more.", "A Bader charge is not an oxidation state: in a salt it's usually smaller, and in an alloy it also counts how the atoms share the space.", "Our own script averages the atoms' charges, and gives any maximum of the density on a bond between two like atoms of a non-metal or metalloid to those atoms.", "The remaining notes are on the crystal's structure and ground state.", "r²SCAN+rVV10 can choose the wrong magnetic order, or give one to a crystal that really has none."], "caution": "The crystal's structure or ground state is in some doubt; see the notes after the results.", "values": {"mean_charges_e": {"C": 0.22, "H": 0.1, "O": -0.87, "N": -0.76, "Cl": 3.26}, "charges_of_unlike_sites_e": {"C1": 0.95, "C2": 0.04, "C3": -0.02, "C4": 0.29, "C5": 0.51, "C6": 0.06, "C7": -0.03, "H1": 0.52, "H2": 0.05, "H3": 0.04, "H4": 0.06, "H5": 0.02, "H6": 0.06, "H7": 0.02, "H8": 0.16, "H9": 0.15, "O1": -1.04, "O2": -0.53, "O3": -1.05, "N1": -1.35, "N2": -0.46}, "mean_basin_volumes_Å3": {"C": 8.9, "H": 6.0, "O": 17.5, "N": 10.1, "Cl": 5.7}}, "structure": {"cell": {"a": 11.37, "b": 17.118, "c": 14.679}, "sites": [["C", "8a", 0, 0, 0], ["C", "8a", 0, 0, 0.0984], ["C", "16b", 0.0311, 0.4006, 0.2855], ["C", "16b", 0.0503, 0.4696, 0.348], ["C", "16b", 0.0709, 0.45, 0.7406], ["C", "16b", 0.0746, 0.4497, 0.6471], ["C", "16b", 0.0786, 0.2557, 0.0825], ["H", "8a", 0, 0, 0.3538], ["H", "16b", 0.0186, 0.4223, 0.2163], ["H", "16b", 0.0116, 0.2117, 0.0968], ["H", "16b", 0.0446, 0.1345, 0.8047], ["H", "16b", 0.0637, 0.3066, 0.1257], ["H", "16b", 0.0707, 0.2732, 0.0113], ["H", "16b", 0.109, 0.3638, 0.2868], ["H", "16b", 0.1226, 0.4109, 0.7824], ["H", "16b", 0.1335, 0.4102, 0.6126], ["O", "16b", 0.0264, 0.4334, 0.9653], ["O", "16b", 0.0901, 0.3792, 0.4714], ["O", "16b", 0.1006, 0.0181, 0.5803], ["N", "8a", 0, 0, 0.2842], ["N", "16b", 0.0475, 0.4438, 0.4461], ["Cl", "8a", 0, 0, 0.5241]], "relaxed_in": "r²SCAN+rVV10", "starting_structure": "a measured one from the Crystallography Open Database"}, "ground_state": {"method": "r²SCAN+rVV10", "program": "our DFT code", "energy_above_hull_meV_per_atom": 508, "magnetic_order": "antiferromagnetic", "kind_of_order_is_decided_in_this_method": false}, "notes_on_the_results": {"notes": ["The basins leave out 2% of the cell, where the density is under 0.001 electrons per bohr³.", "The remaining notes are on the crystal's structure and ground state.", "Its volume ends 8% smaller than in the measured structure from which it began. The calculation leaves out thermal and zero-point expansion.", "The magnetic order is undecided, since the lowest states are too close to rank with confidence.", "Where a spin is spread over several atoms, as here, the gap in r²SCAN+rVV10 was typically about half of HSE06's in our tests."]}, "run_times": {"this_property": ["Our DFT code, r²SCAN+rVV10 single point with Bader charges (78 atoms, 4×4×4 k-mesh, spin-polarised): 3.3 min on 16 vCPUs (AMD EPYC)."]}}